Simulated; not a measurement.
{"formula": "BiSe2", "space_group": "C2/m", "property": "point defect", "of": {"defect": "N on Se's site", "site": ["Se", "4i", 0.4181, 0, 0.0426]}, "method": {"name": "r²SCAN+rVV10 supercell at one k-point, searched from several starting structures in PBEsol, corrected for its size, and set against HSE06's band edges", "program": "VASP 6.6.1, with our DFT code for the band edges and the permittivity, and pydefect 0.10.1 for the correction", "known_error": "Twenty-four acceptors' levels were 0.26 eV from measured ones on average, and mostly too deep; formation energies were 0.5 eV off for Schottky and Frenkel pairs, nearly all in halides, and a like calculation of neutral oxygen vacancies was 0.8 eV off."}, "notes": ["Charges from +3 to −1 were calculated, in a supercell of 48 atoms whose images lie 10.9 Å apart. There, at one mean-value k-point, away from Γ, VASP relaxed 17 defect structures with PBEsol, and then, with r²SCAN+rVV10, the best at each charge that the defect held. A relaxation stops, often at its first step in the second functional, once it is predicted to gain under 4 meV more in the first or 8 meV in the second, and that gain is counted. One that runs out of steps may have up to 50 meV left. The size correction (after Kumagai and Oba) uses a static permittivity of 16 to 101 by axis, from our DFT code's perturbation theory with r²SCAN. That functional gives this crystal a direct gap of only 0.54 eV, so the permittivity is a rough one, from a coarse k-mesh that avoids the points of high symmetry. Of two sites it is on the one that is lowest at a charge of −1, by 0.14 eV in PBEsol. Its other charges were started only there, and on another site its levels may differ.", "N₂ is taken as no richer than at 1000 K and 1 bar, and all else is at 0 K.", "The remaining notes are on the crystal's structure and ground state.", "A crystal with this formula and space group has been made, but this one began from another, predicted structure, and needn't have the same arrangement of atoms.", "The ground state's two gaps alone don't show whether spin–orbit coupling has inverted the bands.", "Without spin–orbit coupling, the gap in r²SCAN+rVV10 of a compound of Pb, Bi or Po can be far wider than the real one, as it is in PbTe and Bi₂Te₃.", "With spin–orbit coupling a gap in r²SCAN+rVV10 is usually too narrow, unless the bands are inverted, so it needn't be nearer the real one than the gap without."], "caution": "Some of these results are doubtful; see the notes after them.", "values": {"host_band_gap_eV": 0.79, "stable_charges": [3, 2, 1, 0, -1], "transition_levels": [{"charges": "+3/+2", "above_valence_band_eV": 0.14, "below_conduction_band_eV": 0.65}, {"charges": "+2/+1", "above_valence_band_eV": 0.2, "below_conduction_band_eV": 0.6}, {"charges": "+1/0", "above_valence_band_eV": 0.25, "below_conduction_band_eV": 0.54}, {"charges": "0/-1", "above_valence_band_eV": 0.29, "below_conduction_band_eV": 0.5}], "formation_energy_with_fermi_level_at_valence_band_top_eV": {"+3": 3.17, "+2": 3.31, "+1": 3.5, "0": 3.75, "-1": 4.04}, "formation_energy_with_fermi_level_in_mid_gap_eV": 3.65, "growth_for_these_energies": {"favours_the_defect": "most", "chemical_potentials_from_elements_at_0_K_eV": {"N": -1.03, "Se": 0.0}, "in_equilibrium_with": ["the phases into which the crystal would decompose, in its place", "N₂ gas at 1000 K and 1 bar", "elemental Se"]}, "unpaired_electrons": {"+3": 0, "+2": 1, "+1": 0, "0": 1, "-1": 0}, "capture_of_a_carrier": {"charge_before": 0, "captures": "electron", "zero_phonon_line_eV": 0.5, "relaxation_energy_eV": 0.52, "mean_phonon_energy_meV": 33, "huang_rhys_factor": 15.8, "classical_barrier_to_nonradiative_capture_eV": 0.0, "emission_peak_if_radiative_eV": null, "emission_width_at_300_K_eV": null}}, "structure": {"cell": {"a": 10.944, "b": 4.174, "c": 9.276, "beta": 127.7}, "sites": [["Bi", "4i", 0.0419, 0, 0.3251], ["Se", "4i", 0.3126, 0, 0.3795], ["Se", "4i", 0.4181, 0, 0.0426]], "relaxed_in": "r²SCAN+rVV10", "starting_structure": "a calculated one from the Alexandria database"}, "ground_state": {"method": "r²SCAN+rVV10", "program": "our DFT code", "energy_above_hull_meV_per_atom": 41, "magnetic_order": "none"}, "notes_on_the_results": {"notes": ["Aligned by the mean electrostatic potential, HSE06's valence-band top lies 0.18 eV below r²SCAN+rVV10's, and its conduction-band bottom 0.11 eV above r²SCAN+rVV10's, whose gap is 0.50 eV with the supercell's settings. These values leave out spin–orbit coupling, which narrows the ground state's gap by 0.36 eV. Unless it is said below, a deep level stays put while those edges move, so its depth changes by that edge's shift.", "At a charge of −1, it has 1 Se at 1.87 Å and 1 Bi at 2.27 Å, where Se had 1 Se at 2.36 Å, and lies 0.6 Å off the site. At a charge of 0, with one unpaired electron and 79% of the atoms' spin on one N and one Se, it has 1 Se at 1.80 Å, where Se had 1 Se at 2.36 Å, and lies 0.8 Å off the site. At a charge of +1, it has 1 Se at 1.80 Å, where Se had 1 Se at 2.36 Å, and lies 0.5 Å off the site, and 2 Se atoms have moved 0.9 to 1.0 Å towards the defect's site. At a charge of +2, with one unpaired electron and 67% of the atoms' spin on one N and one Se, it has 1 Se at 1.75 Å, where Se had 1 Se at 2.36 Å, and lies 0.6 Å off the site, and 2 Se atoms have moved 0.9 to 1.2 Å towards the defect's site. At a charge of +3, it has 1 Se at 1.71 Å, where Se had 1 Se at 2.36 Å, and lies 0.8 Å off the site, and one Se atom has moved 1.4 Å off its site.", "These energies put the crystal 41 meV per atom above its competing phases of other formulas, so it is taken as level with them, which narrows the chemical potentials' range or fixes them.", "At a charge of 0 the defect can capture an electron from the conduction-band bottom, which frees 0.50 eV. The atoms then move, by 5.7 amu^½ Å in mass-weighted distance, and give 0.52 eV to phonons, which is more than that, so it gives off no light. Of that relaxation, 0.10 eV is the correction for the cell's size, mostly for the ions' polarisation beyond it. The motion and its forces are only those within the cell. By the forces that set off that motion, the phonons' mean energy is 33 meV, and so the Huang–Rhys factor is 16. The two states' parabolas cross 0.00 eV up, which is the classical barrier to capture without light. Any error in HSE06's gap passes into these energies. Stiff modes rule the phonons' mean energy, so the Huang–Rhys factor is a lower bound. In our tests in GaN, this method's emission peaks were 0.15 to 0.9 eV too low.", "That near the valence-band top, and at so high a charge, (+3/+2) and (+2/+1) may not lie in the gap at all, given the error of the correction for the cell's size.", "The level (+3/+2) lies inside r²SCAN's own valence band, and would leave the gap if it moved with that edge to HSE06's. The charges +2, +1 and 0 are stable by 0.03 eV at most, which is within this method's error, so they may not all be stable. Only the nearest neighbours are listed, so longer bonds may be left out.", "The remaining notes are on the crystal's structure and ground state.", "Another structure of this formula, one from the Materials Project in space group C2/m too but with its atoms arranged differently, lies 26 meV per atom below the crystal."]}, "run_times": {"this_property": ["Our DFT code, r²SCAN single point, 2 runs (6 atoms): 7 s (72 k-points) and 15 s (240 k-points) on 4 vCPUs (AMD EPYC).", "Our DFT code, r²SCAN single point with band energies (6 atoms, 160 k-points, bands at 226 k-points): 12 s on 16 vCPUs (AMD EPYC).", "Our DFT code, r²SCAN single point with band energies, 2 runs (6 atoms, 160 k-points): 14 s (bands at 60 k-points) and 18 s (bands at 101 k-points) on 4 vCPUs (AMD EPYC).", "Our DFT code, HSE06 single point with band energies (6 atoms, 108 k-points, bands at 9 k-points): 2.4 min on 16 vCPUs (Intel Xeon).", "Our DFT code, r²SCAN single point with band energies (6 atoms, 135 k-points, bands at 4 k-points): 14 s on 4 vCPUs (Intel Xeon).", "Our DFT code, r²SCAN DFPT permittivity and Born charges with their ground state (6 atoms, 60 k-points): 2.0 min on 16 vCPUs (Intel Xeon).", "Our DFT code, r²SCAN DFPT Γ-point phonons with their ground state (6 atoms, 60 k-points): 3.4 min on 16 vCPUs (Intel Xeon).", "pydefect, finite-size charge corrections, 20 runs: 2 to 4 s each on 4 vCPUs, summing to 48 s.", "Its runs, timed or not, include those on the perfect crystal, and any on an element, but not those behind its hull of competing phases."]}}